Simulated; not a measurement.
{"formula": "Ca2(C2O4)Cl2·2H2O", "space_group": "C2/m", "property": "point defect", "of": {"defect": "S on O's site", "site": ["O", "8j", 0.1108, 0.3178, 0.9916]}, "method": {"name": "HSE06 supercell at one k-point, with the atoms held where r²SCAN left them after a search in PBEsol, and corrected for its size", "program": "VASP 6.6.1, with our DFT code for the band gap and the permittivities, and pydefect 0.10.1 for the correction"}, "notes": ["An electron that might trap itself beside it wasn't sought. Only the nearest neighbours are listed, so longer bonds may be left out.", "The remaining notes are on the crystal's structure and ground state.", "The gap in r²SCAN is typically 20 to 30% too narrow, by our tests."], "caution": "Some of these results are doubtful; see the notes after them.", "values": {"host_band_gap_eV": 5.26, "stable_charges": null, "transition_levels": [{"charges": "+2/+1", "above_valence_band_eV": 0.95, "below_conduction_band_eV": 4.3}, {"charges": "+1/0", "above_valence_band_eV": 1.2, "below_conduction_band_eV": 4.05}, {"charges": "0/-1", "above_valence_band_eV": null, "below_conduction_band_eV": null}]}, "structure": {"cell": {"a": 9.779, "b": 7.346, "c": 6.931, "beta": 130.84}, "sites": [["Ca", "4i", 0.1364, 0, 0.8866], ["H", "8j", 0.0903, 0.2722, 0.5282], ["C", "4g", 0, 0.3942, 0], ["O", "4h", 0, 0.1895, 0.5], ["O", "8j", 0.1108, 0.3178, 0.9916], ["Cl", "4i", 0.2362, 0, 0.3784]], "relaxed_in": "r²SCAN", "starting_structure": "a measured one from the Crystallography Open Database"}, "ground_state": {"method": "r²SCAN", "program": "our DFT code", "energy_above_hull_meV_per_atom": 2, "magnetic_order": "none"}, "notes_on_the_results": {"notes": ["Charges from +2 to −2 were calculated, in a supercell of 64 atoms whose images lie 9.8 Å apart. There, at one mean-value k-point, away from Γ, VASP relaxed 16 defect structures with PBEsol, and then, with r²SCAN, the best at each charge that the defect held. A relaxation stops, often at its first step in the second functional, once it is predicted to gain under 4 meV more in the first or 8 meV in the second, and that gain is counted. One that runs out of steps may have up to 50 meV left. The size correction (after Kumagai and Oba) uses a static permittivity of 5.9 to 6.7 by axis. Of two sites it is on the one that is lowest at a charge of 0, by 0.02 eV in PBEsol. Its other charges were started only there, and on another site its levels may differ.", "VASP then ran HSE06 on four of the defect's structures and on the perfect cell, with the atoms held. Those are the states that were stable in r²SCAN or might become so, and the hybrid hasn't tested any other charge. The valence-band top is the perfect cell's highest level, moved by r²SCAN's step from its k-point to the true top, and the gap of 5.3 eV is HSE06's by our DFT code.", "The study in r²SCAN has these doubts. At a charge of −1, but for the move of the conduction-band bottom to HSE06's, electrons are bound hardly more deeply than in the perfect crystal, if at all, and may lie on the host. So that charge isn't counted. Whether a charge more negative than 0 is stable isn't known, since that turns on an energy that this method can't give. The hybrid ran only on its structures, so a level beside a charge of −1 isn't settled here either.", "As the Fermi level rises through the gap, the defect's charge seems to go from +2 to +1, then 0, then −1. (+2/+1) lies 0.95 eV above the valence-band top and 4.30 eV below the conduction-band bottom. (+1/0) lies 1.20 eV above the valence-band top and 4.05 eV below the conduction-band bottom. (0/−1) isn't settled, and came out 4.65 eV above the valence-band top and 0.61 eV below the conduction-band bottom.", "Counting from the valence-band top, the study from r²SCAN's energies, in the same gap, has (+2/+1) at 0.74 eV; (+1/0) at 1.24 eV; (0/−1) at 4.55 eV. Not all of that study's levels are settled.", "At a charge of 0, it has 1 C at 1.64 Å, where O had 1 C at 1.26 Å. At a charge of −1, with one unpaired electron and 64% of the atoms' spin on two C and one O, it has 1 C at 1.68 Å, where O had 1 C at 1.26 Å. At a charge of +1, with one unpaired electron and 85% of the atoms' spin on one S and one Cl, it has 1 C at 1.68 Å, where O had 1 C at 1.26 Å, and lies 0.3 Å off the site. At a charge of +2, it has 1 C at 1.71 Å and 1 Cl at 2.03 Å, where O had 1 C at 1.26 Å, and lies 0.5 Å off the site.", "In the study in r²SCAN, the last hole at a charge of +2 and +1 is bound hardly more deeply, if at all, than one that traps itself in the perfect crystal, which gains 1.21 eV with its self-interaction avoided. So it may belong or pass to the host, and those charges may not be stable. HSE06 often makes so wide a gap too narrow, by a few tenths of an eV or, in the widest, by over 2 eV, so levels may lie further from one edge or both than is given, and one just inside the true gap may be missed."], "on_the_method": {"known_error": "This sort of defect wasn't checked systematically, but donors' levels deeper than 0.1 eV were 0.3 eV from measured ones on average, and anion vacancies' 0.5 eV."}}, "run_times": {"this_property": ["Our DFT code, r²SCAN single point (16 atoms, 45 k-points): 8 s on 4 vCPUs (AMD EPYC).", "Our DFT code, HSE06 single point with band energies (16 atoms, 3×3×3 k-mesh, bands at 5 k-points): 40 s on 16 vCPUs (AMD EPYC).", "Our DFT code, r²SCAN single point with band energies (16 atoms, 100 k-points, bands at 4 k-points): 12 s on 4 vCPUs (AMD EPYC).", "Our DFT code, r²SCAN DFPT Γ-point phonons, permittivity and Born charges with their ground state (16 atoms, 45 k-points, further k-points of its own for the field's response): 18 s on 16 vCPUs (AMD EPYC).", "pydefect, finite-size charge corrections, 19 runs: 2 to 4 s each on 4 vCPUs, summing to 43 s.", "Its runs, timed or not, include those on the perfect crystal, and the semilocal search for the defect's structures."]}}